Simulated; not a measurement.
{"formula": "LaPd3Rh4O12", "space_group": "Im-3", "property": "Bader charges", "method": {"name": "r²SCAN, with Bader's analysis of the density", "program": "our DFT code", "known_error": "In our tests on over 100 crystals, our DFT code's and VASP's mean charges of an element differed by 0.01 e in the median, and by about 0.3 e at most, in perchlorates, where our DFT code's match a calculation with all the electrons."}, "notes": ["A Bader charge is not an oxidation state: in a salt it's usually smaller, and in an alloy it also counts how the atoms share the space.", "Our own script averages the atoms' charges, and gives any maximum of the density on a bond between two like atoms of a non-metal or metalloid to those atoms.", "Electrons between the atoms, as in an electride, count as an atom's unless the density has a maximum there.", "The remaining notes are on the crystal's structure and ground state.", "Without a U, r²SCAN can turn an insulating oxide or halide with moments into a metal.", "r²SCAN can give a metal moments that are too large, or that the real one lacks, and can choose the wrong order."], "caution": "The crystal's structure or ground state is in some doubt; see the notes after the results.", "structure": {"cell": {"a": 7.57}, "sites": [["La", "2a", 0, 0, 0], ["Pd", "6b", 0, 0.5, 0.5], ["Rh", "8c", 0.25, 0.25, 0.25], ["O", "24g", 0, 0.1737, 0.301]], "relaxed_in": "r²SCAN", "starting_structure": "a calculated one from the Alexandria database"}, "values": {"mean_charges_e": {"La": 2.16, "Pd": 1.08, "Rh": 1.52, "O": -0.96}, "mean_basin_volumes_Å3": {"La": 15.8, "Pd": 13.7, "Rh": 10.9, "O": 9.7}}, "ground_state": {"method": "r²SCAN", "program": "our DFT code", "energy_above_hull_meV_per_atom": 13, "magnetic_order": "ferromagnetic", "kind_of_order_is_decided_in_this_method": false}, "notes_on_the_results": {"notes": ["The remaining notes are on the crystal's structure and ground state.", "The magnetic order is undecided, since the lowest states are too close to rank with confidence.", "The ground state's Fermi level lies about 0.8 eV below a gap of about 0.5 eV, with 3 holes between them for every 20 atoms."]}, "run_times": {"this_property": ["Our DFT code, r²SCAN single point with Bader charges (20 atoms, 8×8×8 k-mesh, spin-polarised): 43 s on 16 vCPUs (Intel Xeon)."]}}